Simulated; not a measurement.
{"formula": "MoCo2Rh", "space_group": "Cmcm", "property": "Bader charges", "method": {"name": "r²SCAN, with Bader's analysis of the density", "program": "our DFT code", "known_error": "In our tests on over 100 crystals, our DFT code's and VASP's mean charges of an element differed by 0.01 e in the median, and by about 0.3 e at most, in perchlorates, where our DFT code's match a calculation with all the electrons."}, "notes": ["A Bader charge is not an oxidation state: in a salt it's usually smaller, and in an alloy it also counts how the atoms share the space.", "Our own script averages the atoms' charges, and gives any maximum of the density on a bond between two like atoms of a non-metal or metalloid to those atoms.", "Electrons between the atoms, as in an electride, count as an atom's unless the density has a maximum there.", "The remaining notes are on the crystal's structure and ground state.", "r²SCAN puts the magnetic metals Cr, Fe and Co too low in energy beside many of their compounds, so one that has been made can seem unstable, most of all where that element is among its competing phases.", "r²SCAN can give a metal moments that are too large, or that the real one lacks, and can choose the wrong order."], "structure": {"cell": {"a": 5.316, "b": 8.939, "c": 4.206}, "sites": [["Mo", "4c", 0, 0.1626, 0.25], ["Co", "8g", 0.2438, 0.9213, 0.25], ["Rh", "4c", 0, 0.6619, 0.25]], "relaxed_in": "r²SCAN", "starting_structure": "a calculated one from the Open Quantum Materials Database"}, "values": {"mean_charges_e": {"Mo": 0.8, "Co": -0.06, "Rh": -0.68}, "mean_basin_volumes_Å3": {"Mo": 12.9, "Co": 10.9, "Rh": 15.3}}, "ground_state": {"method": "r²SCAN", "program": "our DFT code", "energy_above_hull_meV_per_atom": 70, "magnetic_order": "antiferromagnetic"}, "run_times": {"this_property": ["Our DFT code, r²SCAN single point with Bader charges (16 atoms, 448 k-points, spin-polarised): 45 s on 16 vCPUs (AMD EPYC)."]}}